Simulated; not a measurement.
{"formula": "BaSrCu2As2", "space_group": "P-3m1", "property": "band gap", "method": {"name": "HSE06, without phonons or spin–orbit coupling, but for the values that name the coupling", "program": "dft", "known_error": "In our tests on 80 compounds of Cu or Ag, HSE06 missed the measured gap by 0.35 eV on average, and was usually too narrow."}, "notes": ["The change that spin–orbit coupling makes to the gap is from HSE06 made self-consistent with it."], "caution": "The crystal's structure or ground state is in some doubt; see the notes after the results.", "values": {"band_gap_eV": 0.23, "gap_type": "indirect", "valence_top_at": "Γ", "conduction_bottom_at": "M", "least_direct_gap_eV": 0.75, "least_direct_gap_at": "Γ", "band_gap_with_spin_orbit_eV": 0.17, "least_direct_gap_with_spin_orbit_eV": 0.69}, "structure": {"cell": {"a": 4.289, "c": 8.913}, "sites": [["Ba", "1a", 0, 0, 0], ["Sr", "1b", 0, 0, 0.5], ["Cu", "2d", "1/3", "2/3", 0.2628], ["As", "2d", "1/3", "2/3", 0.7385]], "relaxed_in": "r²SCAN", "starting_structure": "a calculated one from the Open Quantum Materials Database"}, "ground_state": {"method": "r²SCAN", "program": "dft", "energy_above_hull_meV_per_atom": 1, "band_gap_eV": 0.0, "magnetic_order": "none"}, "notes_on_the_results": {"notes": ["The remaining notes are on the crystal's structure and ground state.", "The ground state's bands, in r²SCAN, touch or overlap only slightly, and that functional can close a real gap."]}, "run_times": {"this_property": ["HSE06 single point with band energies, 2 runs (6 atoms, 144 k-points): 28 s (bands at 3 k-points) and 29 s (bands at 2 k-points) on 16 vCPUs (AMD EPYC).", "r²SCAN+SOC single point with band energies (6 atoms, 243 k-points, with a search for the band edges over many further k-points): 10 s on 16 vCPUs (AMD EPYC).", "HSE06+SOC single point (6 atoms, 144 k-points): 1.8 min on 16 vCPUs (AMD EPYC).", "HSE06+SOC single point with band energies (6 atoms, 144 k-points, bands at 3 k-points): 3.2 min on 16 vCPUs (AMD EPYC).", "Together these used 98 vCPU-minutes."]}}